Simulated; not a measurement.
{"formula": "WNi5Cu2", "space_group": "I4/mmm", "property": "optical response and colour of a metal", "method": {"name": "r²SCAN", "program": "dft", "known_error": "In our tests on 21 metals, its reflectance near 633 nm missed the measured one by 4 percentage points in the median, but by 19 to 28 in copper, TiN and AuAl₂, and in an earlier test by 38 in VN."}, "notes": ["The spectrum is that of independent particles, without local fields or spin–orbit coupling. The free electrons' damping isn't calculated, but taken as 0.1 eV. The transitions between bands are smeared by 0.1 eV, and their lifetimes, which would smooth peaks and dips, are left out.", "A reflectance is a flat surface's at normal incidence, and the colour is that of its mirror reflection in daylight. They and ε are means over polarisations. The film is free-standing and has that mean ε, and the sunlight is AM1.5G. The sphere is far smaller than the wavelength, and a value for a range is a mean over photon energy.", "r²SCAN puts the filled d bands of Cu too high, so any transitions from them begin too low, in a true metal by some tenths of an eV.", "The lowest plasmon is taken as the first energy at which ε₁ rises through zero with an ε₂ under 2, or under 5 if that zero is sharp."], "structure": {"cell": {"a": 3.595, "c": 13.966}, "sites": [["W", "2a", 0, 0, 0], ["Ni", "2b", 0, 0, 0.5], ["Ni", "8g", 0, 0.5, 0.1242], ["Cu", "4e", 0, 0, 0.2528]], "relaxed_in": "r²SCAN", "starting_structure": "a calculated one from the Alexandria database"}, "values": {"unscreened_plasma_energy_of_free_electrons_eV": 3.38, "polarisation_of_plasmon_and_onset": "none, as they are those of the mean ε", "lowest_plasmon_eV": null, "interband_onset_eV": null, "reflectance_percent": {"450 nm": 64, "550 nm": 66, "633 nm": 68, "650 nm": 68}, "permittivity_at_633_nm": {"ε1": -9.6, "ε2": 39}, "interband_ε2": {"0.5 eV": 46, "0.75 eV": 48, "1 eV": 63, "1.25 eV": 56, "1.5 eV": 49, "2 eV": 37, "3 eV": 18, "5 eV": 6.8}, "plasmonic_quality_−ε1/ε2_at_633_nm": 0.25, "colour_CIELAB": {"L*": 85, "a*": 1, "b*": 2, "C*": 2}, "sunlight_absorbed_by_an_opaque_piece_percent": 34, "daylight_through_a_10_nm_film_percent": 12, "width_of_hyperbolic_range_eV": 0.0, "absorption_of_a_small_sphere_in_water_um2_per_um3": {"400 to 700 nm": 9.9, "700 to 1350 nm": 2.6}, "mean_interband_ε2_from_800_to_2500_nm": 54}, "ground_state": {"method": "r²SCAN", "program": "dft", "energy_above_hull_meV_per_atom": 29, "magnetic_order": "none"}, "notes_on_the_results": {"notes": ["The free electrons' plasma energy is 3.38 eV (3.4 across c and 3.3 along c). The mean ε₁ first rises through zero at 0.41 eV, but with an ε₂ of 61 that is too damped to count as a plasmon. The mean ε has no plasmon up to 24 eV.", "Up to 8 eV, the mean ε₂ of the transitions between bands has local peaks of 63 at 1.0 eV and 5.8 at 6.8 eV. It is already over 1 at 0.3 eV, the lowest energy that is looked at, so no onset is given.", "At 633 nm, depending on the polarisation, it reflects 70% across c and 65% along c, a contrast of 5 points.", "The absorption of a small sphere of it in water has no strong, clear peak between 0.5 and 5 eV, but rises to 78 μm² per μm³ by 5 eV. The sphere's plasmon needs ε₁ near −3.5 and a small ε₂.", "From 0.38 eV to 0.47 eV, ε₁ is negative for one polarisation and positive for another. But to count as hyperbolic it has to be larger in size than ε₂ in both, and no such range is 0.05 eV wide. Within that stretch it comes nearest at 0.43 eV, where ε is 14 + 60i across c and −13 + 56i along c."]}, "run_times": {"this_property": ["r²SCAN single point with independent-particle optics (8 atoms, 800 k-points, 400-point k-mesh for the optics, 133 bands, k·p interpolation between the k-points): 88 s on 4 vCPUs (AMD EPYC)."]}}